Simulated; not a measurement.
{"formula": "HgSO4", "space_group": "Pmn2_1", "property": "relaxed structure and ground state", "method": {"name": "AM05", "program": "VASP 6.6.1", "in_general": "The crystal is relaxed with density functional theory in VASP, a plane-wave PAW code, using AM05, a GGA functional, with spin. DFT starts from a learned potential's guess (PET-MAD or PET-OMat) where that lies near the starting structure, and from the starting structure too where the guess goes far. A few collinear magnetic orders are tried wherever a moment survives, and the relaxation keeps the starting symmetry unless such an order lowers it. All this is at 0 K, for perfectly ordered crystals, without zero-point energy, spin–orbit coupling, a Hubbard U or long-range dispersion forces. VASP gives the energies, forces and stresses, and our own optimiser moves the atoms and the cell, with the stress corrected for the finite cutoff."}, "structure": {"cell": {"a": 6.501, "b": 4.936, "c": 4.974}, "sites": [["Hg", "2a", 0, 0.192, 0], ["S", "2a", 0, 0.6837, 0.5], ["O", "2a", 0, 0.3925, 0.4298], ["O", "2a", 0, 0.7108, 0.7952], ["O", "4b", 0.1801, 0.8284, 0.3737]], "relaxed_in": "AM05", "starting_structure": "a measured one from the Crystallography Open Database", "before_relaxation": {"space_group": "Pmn2_1", "cell": {"a": 6.572, "b": 4.778, "c": 4.812}, "sites": [["Hg", "2a", 0, 0.1724, 0], ["S", "2a", 0, 0.6745, 0.4944], ["O", "2a", 0, 0.3709, 0.432], ["O", "2a", 0, 0.7124, 0.7893], ["O", "4b", 0.1791, 0.8104, 0.3561]]}}, "values": {"volume_Å3_per_atom": 13.3, "density_g_per_cm3": 6.17, "band_gap_eV": 1.53, "least_direct_gap_eV": 1.88, "magnetic_order": "none"}, "measured": ["Measured at an unlisted temperature: a = 6.572 Å, b = 4.778 Å and c = 4.812 Å (Zeitschrift für Kristallographie 153, 121, 1980; COD 8103528). The relaxed volume is 5.6% larger. In the measured cell, the relaxed fractional coordinates put every atom within 0.12 Å of its measured place."], "notes_on_the_results": {"notes": ["Relaxed HgSO₄: space group Pmn2_1, 12 atoms in the primitive cell, 13.30 Å³ per atom, 6.17 g/cm³", "Neighbours: Hg has 7 O at 2.18 to 2.84 Å [1 more O at 3.00 Å]. S has 4 O (1 at 1.47, 1 at 1.48 and 2 at 1.51 Å). O1 has 1 S at 1.48 Å and 1 Hg at 2.36 Å (S–O–Hg 128°). O2 has 1 S at 1.47 Å and 2 Hg at 2.58 and 2.76 Å. O3 has 1 S at 1.51 Å and 2 Hg at 2.18 and 2.84 Å.", "The strongest bonds, judged by their lengths, form layers, and the shortest contact between those is Hg–O at 2.58 Å. The longer bonds between the layers would make it count as three-dimensional if all were about 0.1 Å shorter, so calling it layered says little about how firmly the layers hold.", "Elemental S couldn't be calculated in AM05, so there is no formation energy.", "Elemental O couldn't be calculated in AM05, so there is no formation energy.", "Magnetism: no moments survive from a start with parallel spins.", "Band gap (AM05): 1.53 eV, indirect, from a point near k = (0.43, 0.5, 0) to Γ. The least direct gap is 1.88 eV, at Γ. Here k is in the reciprocal axes of the conventional cell."]}, "run_times": {"this_calculation": ["VASP, AM05 single point (12 atoms, 36 k-points, spin-polarised, light settings): 32 s on 16 vCPUs (AMD EPYC).", "The learned potential PET-OMat, finite-difference Hessian to precondition DFT's relaxation, 3 runs (12 atoms): 9 to 10 s each on 4 vCPUs (AMD EPYC), summing to 29 s.", "VASP, AM05 relaxation, 3 runs (12 atoms): from 1.9 min (36 k-points, 6 steps) to 2.6 min (120 k-points, 3 steps) on 16 vCPUs (AMD EPYC), summing to 6.5 min.", "VASP, AM05 single point with band energies (12 atoms, 72 k-points, bands at 172 k-points): 2.7 min on 16 vCPUs (AMD EPYC).", "Together these used 2.6 vCPU-hours."]}}